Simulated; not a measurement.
{"formula": "CsN3", "space_group": "I4/mcm", "property": "Seebeck coefficient against doping and temperature", "of": {"carriers": "holes"}, "method": {"name": "Boltzmann equation at a constant relaxation time, on HSE06's bands with spin–orbit coupling, as our own script fitted them to its levels and r²SCAN's", "program": "The DFT code and BoltzTraP2 26.3.1", "known_error": "In our only tests with gaps over 1 eV in r²SCAN, on three oxides and TiCoSb, whose gaps reach 2.2 eV, it fell short of all 14 measured coefficients, typically by a third."}, "notes": ["BoltzTraP2 interpolated the bands from 113 k-points that symmetry leaves distinct, and misses further points near the edges by about 1 meV.", "Each mass is that of one parabolic band with as many holes and the same conductivity or Seebeck coefficient.", "The values without an axis are for grains of all orientations side by side.", "While one sign of carrier conducts, the coefficient depends on how the relaxation time changes with energy, and not on its length. The second set of values has scattering in proportion to the density of states, which in doped crystals missed measurements by more, nearly always falling short, and sometimes had the wrong sign.", "Doping only moves the Fermi level in the static crystal's bands, which is crude at 10²¹ per cm³. Phonon drag and polarons are left out, and whether the crystal can be so doped or so heated isn't calculated.", "The remaining notes are on the crystal's structure and ground state.", "r²SCAN makes azides too stable beside N₂. So an azide can seem stable though the real one would release energy by giving off N₂.", "The gap in r²SCAN is typically 20 to 30% too narrow, by our tests."], "caution": "Some of these results are doubtful; see the notes after them.", "structure": {"cell": {"a": 6.573, "c": 8.089}, "sites": [["Cs", "4a", 0, 0, 0.25], ["N", "4d", 0, 0.5, 0], ["N", "8h", 0.1267, 0.6267, 0]], "relaxed_in": "r²SCAN", "starting_structure": "a measured one from the Crystallography Open Database"}, "values": {"net_doping_per_cm3": [1e+18, 1e+19, 1e+20, 1e+21], "seebeck_coefficient_microvolt_per_K": {"300 K": [789, 591, 395, 209], "600 K": [868, 669, 471, 274], "900 K": [897, 698, 500, 302]}, "seebeck_coefficient_with_scattering_by_density_of_states_microvolt_per_K": {"300 K": [659, 461, 267, 106], "600 K": [801, 603, 406, 218], "900 K": [872, 674, 476, 283]}, "seebeck_coefficient_by_axis_microvolt_per_K": {"a": {"300 K": [782, 584, 387, 202], "600 K": [860, 662, 464, 267], "900 K": [891, 693, 494, 296]}, "c": {"300 K": [826, 627, 430, 240], "600 K": [893, 695, 496, 299], "900 K": [915, 716, 518, 319]}}, "conductivity_over_relaxation_time_1e18_per_ohm_m_s": {"300 K": [0.006, 0.06, 0.59, 5.3], "600 K": [0.0037, 0.037, 0.37, 3.6], "900 K": [0.0028, 0.028, 0.28, 2.8]}, "conductivity_over_relaxation_time_by_axis_1e18_per_ohm_m_s": {"a": {"300 K": [0.0075, 0.075, 0.73, 6.5], "600 K": [0.0044, 0.044, 0.44, 4.2], "900 K": [0.0032, 0.032, 0.32, 3.1]}, "c": {"300 K": [0.0031, 0.03, 0.3, 2.9], "600 K": [0.0025, 0.025, 0.24, 2.4], "900 K": [0.0021, 0.021, 0.21, 2.0]}}, "fermi_level_below_the_valence_band_top_eV": {"300 K": [-0.16, -0.1, -0.04, 0.02], "600 K": [-0.41, -0.29, -0.17, -0.05], "900 K": [-0.66, -0.49, -0.31, -0.12]}, "conductivity_mass_in_electron_masses": {"300 K": [4.7, 4.7, 4.8, 5.3], "600 K": [7.5, 7.5, 7.6, 7.9], "900 K": [9.9, 9.9, 9.9, 10]}, "seebeck_mass_in_electron_masses": {"300 K": [9.9, 9.9, 10, 10], "600 K": [9.1, 9.1, 9.1, 8.9], "900 K": [7.6, 7.6, 7.6, 7.4]}, "highest_power_factor_over_relaxation_time_1e10_W_per_m_K2_s": {"300 K": 23, "600 K": 27, "900 K": 25}, "doping_at_that_power_factor_per_cm3": {"300 K": 1e+21, "600 K": 1e+21, "900 K": 1e+21}, "seebeck_coefficient_at_that_power_factor_microvolt_per_K": {"300 K": 209, "600 K": 274, "900 K": 302}, "gap_of_these_bands_eV": 5.49}, "ground_state": {"method": "r²SCAN", "program": "dft", "energy_above_hull_meV_per_atom": 0, "magnetic_order": "none"}, "notes_on_the_results": {"notes": ["The bands are r²SCAN's, corrected by a fit to HSE06's own levels at 54 k-points. Near the edges the fit misses a point that is left out of it by about 4 meV, on average.", "The bands have a gap of 5.49 eV, against a gap of 4.65 eV in r²SCAN with spin–orbit coupling.", "Within 0.3 eV of their top, the valence bands have maxima at the zone-boundary point k = (0, 0, 1) (one valley), at Γ (one valley, shared by 2 bands, 0.02 eV lower), at the zone-boundary point k = (0.5, 0.5, 0) (2 valleys, 0.03 eV lower) and at Γ (one valley, 0.15 eV lower). Here k is in the reciprocal axes of the conventional cell. Valleys with a barrier of under 15 meV between them count as one.", "The highest power factor is sought among the dopings of 10¹⁷ to 10²¹ per cm³ that give the coefficient the carriers' own sign, and leave the Fermi level within 0.5 eV of the gap. At 300, 600 and 900 K it is still rising at one of those limits."]}, "run_times": {"this_property": ["r²SCAN+SOC single point with band energies, 3 runs (8 atoms, 75 k-points): from 7 s (bands at 27 k-points) to 11 s (bands at 81 k-points) on 16 vCPUs (AMD EPYC), summing to 27 s.", "r²SCAN+SOC single point with band energies, 2 runs (8 atoms, 75 k-points): 6 s (bands at 3 k-points) and 9 s (bands at 6 k-points) on 4 vCPUs (AMD EPYC).", "Gaussian-process model of a hybrid's correction to the bands, 3 runs: 1 to 2 s each on 4 vCPUs (Intel Xeon), summing to 5 s.", "HSE06+SOC single point with band energies, 2 runs (8 atoms, 3×3×3 k-mesh, light settings): 37 s (bands at 20 k-points) and 55 s (bands at 28 k-points) on 16 vCPUs (AMD EPYC).", "BoltzTraP2, band interpolation and Boltzmann transport (8 atoms, 9 bands, 113 irreducible k-points): 5 s on 4 vCPUs (Intel Xeon).", "BoltzTraP2, band interpolation and search for valleys (8 atoms, 9 bands, 113 irreducible k-points): 3 s on 4 vCPUs (Intel Xeon).", "Together these used 34 vCPU-minutes."]}}